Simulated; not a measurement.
{"formula": "MgNiPtIn", "space_group": "F-43m", "property": "optical response and colour of a metal", "method": {"name": "r²SCAN", "program": "dft", "known_error": "In our tests on 21 metals, its reflectance near 633 nm missed the measured one by 4 percentage points in the median, but by 19 to 28 in copper, TiN and AuAl₂, and in an earlier test by 38 in VN."}, "notes": ["The spectrum is that of independent particles, without local fields or spin–orbit coupling. The free electrons' damping isn't calculated, but taken as 0.1 eV. The transitions between bands are smeared by 0.1 eV, and their lifetimes, which would smooth peaks and dips, are left out.", "A reflectance is a flat surface's at normal incidence, and the colour is that of its mirror reflection in daylight. They and ε are means over polarisations. The film is free-standing and has that mean ε, and the sunlight is AM1.5G. The sphere is far smaller than the wavelength, and a value for a range is a mean over photon energy. The dip is the lowest clear local minimum from 390 to 750 nm, and its place is only rough.", "The lowest plasmon is taken as the first energy at which ε₁ rises through zero with an ε₂ under 2, or under 5 if that zero is sharp. The strongest peak of energy loss can lie far higher. Over 8 eV ε₁ often grazes zero, so the plasmon can be many eV wide, and another zero could have counted. Its energy hasn't been tested against measurement."], "values": {"unscreened_plasma_energy_of_free_electrons_eV": 6.83, "lowest_plasmon_eV": 13.49, "interband_onset_eV": null, "reflectance_percent": {"450 nm": 50, "550 nm": 54, "633 nm": 48, "650 nm": 48}, "permittivity_at_633_nm": {"ε1": -0.39, "ε2": 14}, "dip_in_reflectance": {"wavelength_nm": 650, "reflectance_percent": 48}, "interband_ε2": {"0.5 eV": 22, "0.75 eV": 7.8, "1 eV": 9.1, "1.25 eV": 10, "1.5 eV": 10, "2 eV": 14, "3 eV": 10, "5 eV": 6.8}, "plasmonic_quality_−ε1/ε2_at_633_nm": 0.03, "colour_CIELAB": {"L*": 78, "a*": -3, "b*": 1, "C*": 3}, "sunlight_absorbed_by_an_opaque_piece_percent": 35, "daylight_through_a_10_nm_film_percent": 30, "absorption_of_a_small_sphere_in_water_um2_per_um3": {"400 to 700 nm": 21, "700 to 1350 nm": 7.4}, "mean_interband_ε2_from_800_to_2500_nm": 10}, "structure": {"cell": {"a": 6.298}, "sites": [["Mg", "4a", 0, 0, 0], ["Ni", "4c", 0.25, 0.25, 0.25], ["Pt", "4d", 0.75, 0.75, 0.75], ["In", "4b", 0.5, 0.5, 0.5]], "relaxed_in": "r²SCAN", "starting_structure": "a calculated one from the Open Quantum Materials Database"}, "ground_state": {"method": "r²SCAN", "program": "dft", "energy_above_hull_meV_per_atom": 98, "magnetic_order": "none"}, "notes_on_the_results": {"notes": ["The mean ε₁ first rises through zero at 5.95 eV, but with an ε₂ of 4.7 that is too damped to count as a plasmon. With such a loss a zero counts only if its width is under a fifth of its energy, and this one's width is 4.14 eV. The lowest zero that is sharp, or has little loss, is the plasmon at 13.49 eV.", "Up to 8 eV, the mean ε₂ of the transitions between bands has a local peak of 15 at 2.2 eV. It is already over 1 at 0.3 eV, the lowest energy that is looked at, so no onset is given. A clear window, in which it stays under 1 just above the plasmon, is looked for only where the plasmon lies under 5 eV.", "Between 0.5 and 5 eV, a small sphere of it in water absorbs with its most prominent peak at 1.76 eV, where its cross-section for each volume is 18 μm² per μm³ and ε is −3.8 + 11i. By 5 eV that cross-section has risen further, to 68. The sphere's plasmon needs ε₁ near −3.5 and a small ε₂."]}, "run_times": {"this_property": ["r²SCAN single point with independent-particle optics (4 atoms, 1,024 k-points, 61 bands, k·p interpolation between the k-points): 21 s on 4 vCPUs (AMD EPYC)."]}}